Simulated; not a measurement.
{"formula": "ScFeAl", "space_group": "Imma", "property": "electric field gradients and quadrupole couplings", "method": {"name": "r²SCAN", "program": "dft", "known_error": "In our tests on 74 crystals, none a known magnet or with a U, 83 quadrupole couplings lay typically 10% from the measured ones, but small ones can be far off, and in four salts with nearly degenerate d orbitals Fe's Mössbauer splittings were mostly 1.6 to 3 times too large."}, "notes": ["The gradients are for atoms at rest. Vzz is the tensor's principal value of largest size. A coupling is the size of eQVzz/h, for the isotope's tabulated quadrupole moment Q (Stone, IAEA, INDC(NDS)-0833, 2021).", "The gradients are those of the magnetic state, whose order, uneven filling of the orbitals or slight distortion can give a site a gradient or an asymmetry that the structure's symmetry forbids. Where it makes a site's atoms differ, the largest is given. An NQR line leaves out the hyperfine field of that order, which would split it.", "The remaining notes are on the crystal's structure and ground state.", "r²SCAN puts the magnetic metals Cr, Fe and Co too low in energy beside many of their compounds, so one that has been made can seem unstable, most of all where that element is among its competing phases.", "r²SCAN can give a metal moments that are too large, or that the real one lacks, and can choose the wrong order."], "caution": "Some of these results are doubtful; see the notes after them.", "structure": {"cell": {"a": 5.131, "b": 5.237, "c": 7.237}, "sites": [["Sc", "4e", 0, 0.25, 0.6168], ["Fe", "4c", 0.25, 0.25, 0.25], ["Al", "4a", 0, 0, 0]], "relaxed_in": "r²SCAN", "starting_structure": "a calculated one from the Alexandria database"}, "values": {"sites": {"Sc": {"Vzz_1e21_V_per_m2": 0.9, "asymmetry": 0.48, "isotope": "45Sc", "quadrupole_coupling_size_MHz": 4.79, "highest_NQR_line_MHz": 1.0}, "Fe": {"Vzz_1e21_V_per_m2": -3.68, "asymmetry": 0.08}, "Al": {"Vzz_1e21_V_per_m2": 1.64, "asymmetry": 0.79, "Vzz_axis": "at 84° to its shortest bond (to Fe)", "isotope": "27Al", "quadrupole_coupling_size_MHz": 5.82, "highest_NQR_line_MHz": 1.59}}}, "ground_state": {"method": "r²SCAN", "program": "dft", "energy_above_hull_meV_per_atom": 4, "magnetic_order": "ferromagnetic"}, "notes_on_the_results": {"notes": ["By Löwdin's projections, Al's p orbital along the axis of Vzz holds 0.83 electrons, and the two across it 0.98 each on average. These counts move charge from anions to cations, so they compare only between sites with like neighbours, and to about 0.03 electron. In our tests an imbalance of under 0.2 electron followed the gradient poorly.", "At Sc and Fe, a coarser mesh of k-points may change the gradient by up to a quarter, or by 0.04 × 10²¹ V/m² where it is small."]}, "run_times": {"this_property": ["r²SCAN single point with electric field gradients, 2 runs (6 atoms, spin-polarised): 26 s (1,944 k-points) and 56 s (16×16×16 k-mesh) on 16 vCPUs.", "r²SCAN single point (6 atoms, 1,024 k-points, spin-polarised): 19 s on 16 vCPUs (AMD EPYC).", "Together these used 27 vCPU-minutes."]}}